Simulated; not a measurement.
{"formula": "BaTiF6", "space_group": "Fm-3m", "property": "Bader charges", "method": {"name": "r²SCAN, with Bader's analysis of the density", "program": "our DFT code", "known_error": "In our tests on over 100 crystals, our DFT code's and VASP's mean charges of an element differed by 0.01 e in the median, and by about 0.3 e at most, in perchlorates, where our DFT code's match a calculation with all the electrons."}, "notes": ["A Bader charge is not an oxidation state: in a salt it's usually smaller, and in an alloy it also counts how the atoms share the space.", "Our own script averages the atoms' charges, and gives any maximum of the density on a bond between two like atoms of a non-metal or metalloid to those atoms.", "The remaining notes are on the crystal's structure and ground state.", "The gap of a halide in r²SCAN is typically 25 to 35% too narrow, by our tests."], "values": {"mean_charges_e": {"Ba": 1.79, "Ti": 2.57, "F": -0.73}, "mean_basin_volumes_Å3": {"Ba": 26.6, "Ti": 6.5, "F": 17.1}}, "structure": {"cell": {"a": 8.936}, "sites": [["Ba", "4a", 0, 0, 0], ["Ti", "4b", 0.5, 0.5, 0.5], ["F", "24e", 0.2905, 0, 0]], "relaxed_in": "r²SCAN", "starting_structure": "a calculated one from the Alexandria database"}, "ground_state": {"method": "r²SCAN", "program": "our DFT code", "energy_above_hull_meV_per_atom": 71, "magnetic_order": "none"}, "notes_on_the_results": {"notes": ["The basins leave out 24% of the cell, where the density is under 0.001 electrons per bohr³.", "The remaining notes are on the crystal's structure and ground state.", "The crystal lies 71 meV per atom above another structure of this formula, one from the Materials Project in space group R-3m."]}, "run_times": {"this_property": ["Our DFT code, r²SCAN single point with Bader charges (8 atoms, 6×6×6 k-mesh): 6 s on 4 vCPUs (AMD EPYC)."]}}